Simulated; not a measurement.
{"formula": "Ti2NiGa2", "space_group": "P4/mbm", "property": "optical response and colour of a metal", "method": {"name": "r²SCAN", "program": "dft", "known_error": "In our tests on 21 metals, its reflectance near 633 nm missed the measured one by 4 percentage points in the median, but by 19 to 28 in copper, TiN and AuAl₂, and in an earlier test by 38 in VN."}, "notes": ["The spectrum is that of independent particles, without local fields or spin–orbit coupling. The free electrons' damping isn't calculated, but taken as 0.1 eV. The transitions between bands are smeared by 0.1 eV, and their lifetimes, which would smooth peaks and dips, are left out.", "A reflectance is a flat surface's at normal incidence, and the colour is that of its mirror reflection in daylight. They and ε are means over polarisations. The film is free-standing and has that mean ε, and the sunlight is AM1.5G. The sphere is far smaller than the wavelength, and a value for a range is a mean over photon energy.", "The lowest plasmon is taken as the first energy at which ε₁ rises through zero with an ε₂ under 2, or under 5 if that zero is sharp. The strongest peak of energy loss can lie far higher. Over 8 eV ε₁ often grazes zero, so the plasmon can be many eV wide, and another zero could have counted. Its energy hasn't been tested against measurement."], "structure": {"cell": {"a": 6.138, "c": 3.95}, "sites": [["Ti", "4g", 0.1674, 0.6674, 0], ["Ni", "2b", 0, 0, 0.5], ["Ga", "4h", 0.3579, 0.8579, 0.5]], "relaxed_in": "r²SCAN", "starting_structure": "a calculated one from the Alexandria database"}, "values": {"unscreened_plasma_energy_of_free_electrons_eV": 2.14, "least_unscreened_plasma_energy_over_polarisations_eV": 1.86, "polarisation_of_plasmon_and_onset": "along c", "lowest_plasmon_eV": 16.82, "interband_onset_eV": null, "reflectance_percent": {"450 nm": 53, "550 nm": 55, "633 nm": 57, "650 nm": 57}, "permittivity_at_633_nm": {"ε1": 1.7, "ε2": 29}, "interband_ε2": {"0.5 eV": 33, "0.75 eV": 36, "1 eV": 36, "1.25 eV": 29, "1.5 eV": 27, "2 eV": 28, "3 eV": 14, "5 eV": 8.4}, "colour_CIELAB": {"L*": 79, "a*": 1, "b*": 2, "C*": 2}, "sunlight_absorbed_by_an_opaque_piece_percent": 44, "daylight_through_a_10_nm_film_percent": 20, "width_of_hyperbolic_range_eV": 0.0, "absorption_of_a_small_sphere_in_water_um2_per_um3": {"400 to 700 nm": 13, "700 to 1350 nm": 4.2}, "mean_interband_ε2_from_800_to_2500_nm": 33}, "ground_state": {"method": "r²SCAN", "program": "dft", "energy_above_hull_meV_per_atom": 94, "magnetic_order": "none"}, "notes_on_the_results": {"notes": ["The free electrons' plasma energy is 2.14 eV (1.9 across c and 2.6 along c). The plasmon is given for light polarised along c, where the crystal conducts best. That polarisation's ε₁ first rises through zero at 0.41 eV, but with an ε₂ of 52 that is too damped to count as a plasmon. The lowest zero that is sharp, or has little loss, is the plasmon at 16.82 eV.", "Up to 8 eV, the mean ε₂ of the transitions between bands has a local peak of 9.6 at 6.4 eV. For light polarised along c, the ε₂ of the transitions between bands is already over 1 at 0.3 eV, the lowest energy that is looked at, so no onset is given. A clear window, in which it stays under 1 just above the plasmon, is looked for only where the plasmon lies under 5 eV.", "At 633 nm, by axis, ε is −0.44 + 35i across c and 6.1 + 18i along c. Depending on the polarisation, it reflects 62% across c and 48% along c, a contrast of 15 points by the unrounded values.", "Between 0.5 and 5 eV, a small sphere of it in water absorbs with its most prominent peak at 4.36 eV, where its cross-section for each volume is 55 μm² per μm³ and ε is −1.3 + 6.3i for the polarisation that absorbs most. The sphere's plasmon needs ε₁ near −3.5 and a small ε₂.", "From 1.96 eV to 3.21 eV, ε₁ is negative for one polarisation and positive for another, and that is the widest of several such stretches. But to count as hyperbolic it has to be larger in size than ε₂ in both, and no such range is 0.05 eV wide. Within that stretch it comes nearest at 2.68 eV, where ε is −4.6 + 17i across c and 4.9 + 17i along c."]}, "run_times": {"this_property": ["r²SCAN single point with independent-particle optics (10 atoms, 384 k-points, 96-point k-mesh for the optics, 146 bands, k·p interpolation between the k-points): 77 s on 4 vCPUs (Intel Xeon)."]}}